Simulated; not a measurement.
{"fragment": "MoBr4", "formula": "MoBr4", "covered_by": "CO*, 12 in the cell, or 10.7 a nm²", "face": "Mo(110)", "about": "Part of a network of reactions for the thermal atomic layer deposition of Mo on itself. The slab was cut from the crystal at rev-vdW-DF2's lattice (a = 3.149 Å), and is 6.7 Å thick, with its lowest 50% of atoms held. In rev-vdW-DF2's tests of this slab with Cl, CO and an adatom, a finer k-mesh than the energies' moved an energy of adsorption by up to 0.03 eV (1.5%), a wider cell (where the site was the same) by 0.02 eV (0.8%), and more held layers by 0.02 eV (0.9%), where the percentages are of those energies' mean size. ", "method": "Plane-wave PAW DFT in our DFT code. rev-vdW-DF2 made the structures and vibrations, from starts that learned potentials proposed, and r²SCAN+rVV10, optB88-vdW and RPBE are single points on those structures. optB88-vdW is close kin to rev-vdW-DF2, so their agreement shows little. RPBE has no dispersion, so it binds large fragments too weakly, to the slab and to each other. A star marks what is adsorbed. Energies are electronic, with no zero-point energy unless they say so. PET-MAD ran with D3 dispersion. The slab is Mo64, with its lowest 32 atoms held, in a cell of 1.12 nm² by 27.5 Å, with a dipole correction. Its k-mesh is 2×2 shifted for structures and 3×3 for energies, which are extrapolated from a Gaussian smearing of 0.2 eV. Each energy had a search for lower electronic states. rev-vdW-DF2's also tested for a magnet, and the other methods have spin only where it found one. In a bond or a structure the slab's atoms are marked (s) and the layer's (l), and z is from the slab's highest atom under the layer alone. Atoms count as bonded within 1.22 times the sum of their covalent radii plus 0.1 Å, and hollows of different stacking aren't told apart. Wavenumbers are with the slab held still, so by the reduced mass the stretch of a bond to one of its atoms is too low, by up to about half where that atom is much the lighter. The layer is held still too, so the stretch of a heavy atom's bond to one of its light atoms can be several times too low. The layer's copies are spectators, and whatever the equation names is added to them. Every structure has that same count, which stay whole on the slab but are arranged anew, and its energy is taken against the layer alone, as its own search arranged it, which needn't be the lowest way. What is added can squeeze the spectators into the rest of a small cell, which can cost more than on a wide face at this coverage. Only a metal atom that is added, bare or in a complex, may bond to spectators, and not if one of its ligands is their like. Any other bond to one counts as another species, and so as another step. Whether such a layer would form, or last at a process's temperature, isn't tested here.", "the_layer_alone_in_rev-vdW-DF2": {"copies_by_their_bonds": {"C to 1 Mo": 8, "C to 3 Mo": 4}}, "known_errors": ["Against 9 binding energies of H, O and small molecules on Ru, Rh and Ir, derived from measurements, the mean absolute error was 0.33 eV (29% of the mean size) in rev-vdW-DF2, 0.49 (43%) in r²SCAN+rVV10, 0.33 (29%) in optB88-vdW and 0.29 (25%) in RPBE. In rev-vdW-DF2, all of them were too strong. RPBE's error is mostly that of NH₃ and two alkanes, which it binds too weakly or not at all. In rev-vdW-DF2, 7 differences between them of over 0.2 eV (0.61 on average) were 25% off, and 100% had the right sign. So rev-vdW-DF2 missed our pass mark (0.2 eV and 25%, with differences under 50% off and 85% right in sign). Trends between faces are barely tested. No measured case had a halogen, a precursor or a large ligand, or was on Mo or a compound.", "In all 26 whole reactions that were checked against tabulated enthalpies (of metal halides, carbonyls and RuO₄), all four methods put the way from the gaseous precursor to the film too far uphill, by a mean 1.6 to 1.9 eV a molecule (47% to 57% of the mean size). Their spread doesn't show this error, and how it's shared among the steps is unknown.", "That check is of clean faces. Among spectators only two values were checked, water's binding among O on Ru and CO's barrier to burning among O on Rh (with 0.44 of a layer, against the measured 0.5), and the mean absolute error was 0.18 eV (20% of the mean size) in rev-vdW-DF2, 0.33 (37%) in r²SCAN+rVV10, 0.18 (21%) in optB88-vdW and 0.27 (30%) in RPBE. These are too few for a pass.", "A lower arrangement may exist. A fragment that is no step's reactant has seldom had such a start.", "Of 161 random states and tops on covered faces, a search twice as long from another seed found one lower by over 0.1 eV for 29 (18%), by 1.12 eV at most, and only a higher one for 25. It found one for 1 of the 2 that had none.", "In 14 random cases with no spin in the narrower cells, VASP's r²SCAN+rVV10 gave the saddles' heights over their two ends within 0.008 eV of this program's on average (1.0% of their mean size), and 0.04 eV at worst."], "search": "The learned potential PET-MAD relaxed 56 starts, and then 48 changes to the lowest. The starts brought the free molecule down onto the layer or into a hole in it, or took its poses from the clean face, so a lower form may lie behind a barrier. One more had DFT's state on the clean face, held while the spectators settled. Some were set aside, as it broke up (7 starts); two spectators came within bonding distance (3 starts). Another learned potential relaxed the lowest again. DFT relaxed 7 of the proposed structures.", "reaction": "MoBr4(g) → MoBr4*", "its_energy_eV": {"covered": {"rev-vdW-DF2": -1.87, "r²SCAN+rVV10": -1.79, "optB88-vdW": -1.8, "RPBE": 0.73, "range": "2.60 eV, 168% of their mean size (0.08 eV without RPBE)", "signs": "differ, but only by RPBE's"}, "clean": {"rev-vdW-DF2": -6.38, "r²SCAN+rVV10": -6.63, "optB88-vdW": -6.23, "RPBE": -4.08}}, "rise_from_the_clean_face_eV": {"rev-vdW-DF2": 4.51, "r²SCAN+rVV10": 4.84, "optB88-vdW": 4.43, "RPBE": 4.81, "range": "0.41 eV, 9% of their mean size (0.41 eV without RPBE)", "signs": "agree"}, "entrance": {"about": "A rough estimate of what it costs to get through the layer. PET-MAD pressed the molecule through the layer onto the slab and lifted it off in several ways, and DFT relaxed only the highest point of the lowest one or two, with the height of its centre held and springs that keep its bonds from stretching far, which can raise it. A point whose layer then moved by over 0.8 Å is passed over, so the easiest way in may be lower. It lay 2.6 Å from the slab. That is no saddle, it includes any rearranging of the layer, and the factor has no entropy. In rev-vdW-DF2 it takes 1.1 eV/Å to hold it there, so it's on a steep slope, and the top lies elsewhere. The layer moved by up to 0.8 Å in that relaxation, so a point further in may lie higher.", "above_the_free_molecule_eV": {"r²SCAN+rVV10": 0.68, "optB88-vdW": 0.94, "RPBE": 4.23, "signs": "agree"}, "°C": [200, 300, 400], "log10_Boltzmann_factor": {"rev-vdW-DF2": [-7.3, -6.0, -5.1], "r²SCAN+rVV10": [-7.2, -6.0, -5.1], "optB88-vdW": [-10.1, -8.3, -7.1], "RPBE": [-45.1, -37.2, -31.7], "range": [37.9, 31.2, 26.6], "range_without_RPBE": [2.9, 2.3, 2.0]}}, "in_rev-vdW-DF2": {"bonded": "Br to 3 Mo; Mo to a spectator's O (×2)", "bonded_on_the_clean_face": "Mo to 3 Mo; Br to 3 Mo (×3); Br to 2 Mo", "bonds_to_the_slab_Å": {"Br2–Mo(s)": [2.65, 2.67, 2.73]}, "own_bonds_Å": {"Mo1–Br2": 3.1, "Mo1–Br3": 2.42, "Mo1–Br4": 2.37, "Mo1–Br5": 2.41}, "bader_charge_e": 0.64, "bader_charges_e": {"Mo1": 1.84, "Br2": -0.4, "Br3": -0.31, "Br4": -0.21, "Br5": -0.29}, "work_function_eV": {"the_layer_alone": 6.63, "with_it": 5.87}, "wavenumbers_cm-1": "30 44 56 75 82 91 104 106 132 142 158 184 285 299 318", "to_the_nearest_spectators_Å": ["Mo1–O(l) 1.95", "Mo1–O(l) 1.97", "Br4–O(l) 3.09"], "structure_Å": "Mo1 0.00 0.00 4.05; Br2 0.72 2.28 2.08; Br3 1.93 0.78 5.30; Br4 -0.53 -1.88 5.39; Br5 -1.41 1.66 5.08; Mo(s) -0.72 1.30 -0.02; Mo(s) 2.03 1.16 0.06; Mo(s) 1.08 3.79 -0.09; O(l) 1.20 -0.59 2.63; O(l) -1.34 -0.17 2.62; O(l) 0.74 -3.41 3.03"}, "notes": ["MoBr4* is bound differently on the clean face (Mo to 3 Mo; Br to 3 Mo (×3); Br to 2 Mo), so the two faces' values are of unlike states."], "doubts": ["Some of these results are doubtful; see the notes after them."], "notes_on_the_results": {"doubts": ["On PET-MAD 7 of 56 starts of MoBr4* broke up, so it may split where it reaches the slab, as most of those starts put it in a ready hole in the layer. Its state is only the lowest that stayed whole.", "In MoBr4* one Mo–Br bond is 3.10 Å, against another's 2.37, so that ligand has nearly left.", "In rev-vdW-DF2 4 of 6 starts of MoBr4* on the clean face didn't stay as they were. The lowest of those became Mo* + 4 Br*, 1.16 eV below the given state, which may be short-lived.", "On PET-MAD 110 of 112 starts of MoBr4* on the clean face broke up, so it may split as it lands. Its state is only the lowest that stayed whole."]}, "run_times": ["a search for a fragment's layers with the learned potential PET-MAD (104 atoms): 2,762 s on 16 vCPUs (AMD EPYC).", "anneals by molecular dynamics, and relaxations with a learned potential, and not DFT (88 atoms): 91 s on one shared H100.", "relaxations with a learned potential, and not DFT, 2 runs (88 to 93 atoms): 1 to 2 s each on one shared H100.", "rev-vdW-DF2 relaxation of a slab in our DFT code, 11 runs (88 to 93 atoms): 81 to 1,099 s each on 16 vCPUs (AMD EPYC, Intel Xeon).", "rev-vdW-DF2 single point on a slab in our DFT code, with a search for lower electronic states, 5 runs (88 to 93 atoms): 29 to 564 s each on 16 vCPUs (AMD EPYC, Intel Xeon).", "a search for a fragment's poses with the learned potential PET-MAD (69 atoms): 486 s on 16 vCPUs (AMD EPYC).", "a search for a fragment's poses among spectators with the learned potential PET-MAD (93 atoms): 1,133 s on 16 vCPUs (Intel Xeon).", "a search for spectators' places around a held fragment with the learned potential PET-MAD (93 atoms): 219 s on 16 vCPUs (AMD EPYC).", "r²SCAN+rVV10 single point on a slab in our DFT code, with a search for lower electronic states, 3 runs (88 to 93 atoms): 245 to 415 s each on 16 vCPUs (AMD EPYC, Intel Xeon).", "optB88-vdW single point on a slab in our DFT code, with a search for lower electronic states, 3 runs (88 to 93 atoms): 149 to 567 s each on 16 vCPUs (Intel Xeon).", "RPBE single point on a slab in our DFT code, with a search for lower electronic states, 3 runs (88 to 93 atoms): 43 to 887 s each on 16 vCPUs (AMD EPYC, Intel Xeon).", "rev-vdW-DF2 force constants of an adsorbate by finite differences in our DFT code (93 atoms): 1,024 s on 16 vCPUs (Intel Xeon).", "rev-vdW-DF2 relaxation with a molecule's height held in our DFT code, with the learned potential PET-MAD choosing the steps, 2 runs (93 atoms): 636 to 995 s each on 16 vCPUs (AMD EPYC, Intel Xeon)."]}